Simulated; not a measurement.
{"formula": "TlBi2O4Cl", "space_group": "P4/mmm", "property": "Bader charges", "method": {"name": "r²SCAN, with Bader's analysis of the density", "program": "our DFT code", "known_error": "In our tests on over 100 crystals, our DFT code's and VASP's mean charges of an element differed by 0.01 e in the median, and by about 0.3 e at most, in perchlorates, where our DFT code's match a calculation with all the electrons."}, "notes": ["A Bader charge is not an oxidation state: in a salt it's usually smaller, and in an alloy it also counts how the atoms share the space.", "Our own script averages the atoms' charges, and gives any maximum of the density on a bond between two like atoms of a non-metal or metalloid to those atoms.", "The values leave out spin–orbit coupling.", "The remaining notes are on the crystal's structure and ground state.", "The gap in r²SCAN is typically 20 to 30% too narrow, by our tests.", "With spin–orbit coupling a gap in r²SCAN is usually too narrow, so it needn't be nearer the real one than the gap without."], "values": {"mean_charges_e": {"Tl": 1.7, "Bi": 1.88, "Cl": -0.78, "O": -1.17}, "mean_basin_volumes_Å3": {"Tl": 15.1, "Bi": 20.1, "Cl": 28.6, "O": 12.7}}, "structure": {"cell": {"a": 3.861, "c": 9.026}, "sites": [["Tl", "1a", 0, 0, 0], ["Bi", "2h", 0.5, 0.5, 0.2772], ["Cl", "1b", 0, 0, 0.5], ["O", "4i", 0, 0.5, 0.1548]], "relaxed_in": "r²SCAN", "starting_structure": "a calculated one, made by putting other elements into a structure from the Materials Project or the Crystallography Open Database and relaxing it with the learned potential PET-OMat"}, "ground_state": {"method": "r²SCAN", "program": "our DFT code", "energy_above_hull_meV_per_atom": 0, "magnetic_order": "none"}, "run_times": {"this_property": ["Our DFT code, r²SCAN single point with Bader charges (8 atoms, 294 k-points): 5 s on 4 vCPUs (AMD EPYC)."]}}